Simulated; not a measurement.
{"material": "amorphous Zn₀.₈Mg₀.₂O₁ on GaN", "family": "amorphous insulators on GaN and silicon carbide", "design": {"channel": "GaN", "host": "Zn", "guest": "Mg", "share": 0.2, "nitrogen": 0}, "what": "one periodic stack of amorphous Zn₀.₈Mg₀.₂O₁ and GaN(0001), with two interfaces", "formula": "Ga120Mg15Zn60H18N120O84", "method": "Quenched from the melt with the learned potential PET-MAD, and partly relaxed in r²SCAN with the channel's inner planes held. The barriers use this stack's line-up, HSE06 edges for the channel, and dielectric-dependent PBE0 edges for the vibrating glass. The channel is two mirrored halves, whose backs are capped with hydrogen and face each other across a gap.", "check_against_measurements": {"summary": "Barriers for holes were compared with 18 photoemission values from three groups, mostly of simple oxides on GaN. A change of insulator within one group's values was 0.63 eV off, against 1.03 eV for predicting no change, but among the metal oxides alone it was hardly better than predicting no change. Barriers for electrons failed the same check (1.6 eV off, no better than no change), and oxynitrides, the interface's own dipole and the other properties are unchecked.", "properties": {"barrier for holes": {"bar": "missed, with an error in a change of 0.63 eV, where 0.5 was allowed and predicting no change gives 1.03", "least_change_taken_as_resolved": "0.65 eV"}}, "failed": {"barrier for electrons": "an error in a change of 1.63 eV, against a bar of 0.50 and 1.60 for predicting no change"}}, "known_limit": "Against 12 measured cases on GaN and SiC, ten of this method's conduction edges were within about 0.8 eV, as often high as low. MgO's was about 3 eV too low, and that of an oxide of Al and Ti 1.5 eV too high. So a change in the barrier for electrons between insulators was no better than predicting none.", "caveats": ["By our own rule, a cell is partly crystallised if its cations' strongest Bragg peak is over half a perfect crystal's. Glassy ones have 0.15 to 0.4 of it, and some lie between.", "The hybrid's gaps of these glasses can miss those of real films by about 2 eV either way. Silica's is 9.9 eV against a measured 8.9 (Afanas'ev and Stesmans, 2000), and MgO's barriers on GaN are 2.3 eV for holes and 0.1 for electrons, against a measured 1.2 and 2.8 (Supardan and colleagues, 2019)."], "against_photoemission": "This very pair wasn't compared. In the check's ZnO on GaN, the barrier for holes is 0.71 eV below one group's measured value. This design may miss by another amount.", "quench_ps": 14.7, "partly_crystallised": false, "strongest_bragg_peak_of_the_cations": 0.37, "barriers_ev": {"electrons": -0.559, "holes": 0.705}, "r2scan_gap_at_one_k_point_ev": 1.761, "largest_force_left_ev_angstrom": 0.048, "structure_from_learned_potential": {"lattice_angstrom": [[9.567, 5.524, 0.0], [-9.567, 5.524, 0.0], [0.0, 0.0, 49.091]], "sites_fractional": [["Ga", 0.0044, 0.5028, 0.5725], ["Ga", 0.1696, 0.8381, 0.569], ["Ga", 0.0023, 0.0027, 0.5718], ["Ga", 0.1732, 0.3363, 0.5704], ["Ga", 0.3383, 0.6679, 0.5714], ["Ga", 0.3409, 0.1694, 0.572], ["Ga", 0.5085, 0.5038, 0.5708], ["Ga", 0.6679, 0.8353, 0.5714], ["Ga", 0.5021, 0.0011, 0.5709], ["Ga", 0.6742, 0.3365, 0.5724], ["Ga", 0.8362, 0.6724, 0.571], ["Ga", 0.837, 0.1684, 0.5709], ["N", 0.1699, 0.6676, 0.5588], ["N", 0.3379, 0.004, 0.5576], ["N", 0.1719, 0.1679, 0.5589], ["N", 0.3396, 0.5023, 0.5582], ["N", 0.5015, 0.8346, 0.558], ["N", 0.507, 0.3354, 0.5587], ["N", 0.6703, 0.6709, 0.5576], ["N", 0.836, 0.0019, 0.5584], ["N", 0.6704, 0.1691, 0.5586], ["N", 0.839, 0.5044, 0.5592], ["N", 0.002, 0.8377, 0.5577], ["N", 0.0045, 0.3367, 0.5589], ["Ga", 0.1669, 0.6661, 0.5187], ["Ga", 0.3343, 0.0011, 0.5183], ["Ga", 0.1674, 0.1663, 0.5189], ["Ga", 0.3344, 0.5006, 0.5185], ["Ga", 0.5002, 0.8334, 0.5185], ["Ga", 0.5009, 0.3334, 0.5189], ["Ga", 0.6671, 0.6673, 0.5184], ["Ga", 0.8336, 1.0, 0.5187], ["Ga", 0.6671, 0.1672, 0.5188], ["Ga", 0.8341, 0.5004, 0.519], ["Ga", 0.9997, 0.8339, 0.5183], ["Ga", 0.0005, 0.334, 0.5187], ["N", 0.0, 0.5, 0.5056], ["N", 0.1667, 0.8333, 0.5056], ["N", 0.0, 0.0, 0.5056], ["N", 0.1667, 0.3333, 0.5056], ["N", 0.3333, 0.6667, 0.5056], ["N", 0.3333, 0.1667, 0.5056], ["N", 0.5, 0.5, 0.5056], ["N", 0.6667, 0.8333, 0.5056], ["N", 0.5, 0.0, 0.5056], ["N", 0.6667, 0.3333, 0.5056], ["N", 0.8333, 0.6667, 0.5056], ["N", 0.8333, 0.1667, 0.5056], ["Ga", 0.0, 0.5, 0.4657], ["Ga", 0.1667, 0.8333, 0.4657], ["Ga", 0.0, 0.0, 0.4657], ["Ga", 0.1667, 0.3333, 0.4657], ["Ga", 0.3333, 0.6667, 0.4657], ["Ga", 0.3333, 0.1667, 0.4657], ["Ga", 0.5, 0.5, 0.4657], ["Ga", 0.6667, 0.8333, 0.4657], ["Ga", 0.5, 0.0, 0.4657], ["Ga", 0.6667, 0.3333, 0.4657], ["Ga", 0.8333, 0.6667, 0.4657], ["Ga", 0.8333, 0.1667, 0.4657], ["N", 0.1667, 0.6667, 0.4527], ["N", 0.3333, 1.0, 0.4527], ["N", 0.1667, 0.1667, 0.4527], ["N", 0.3333, 0.5, 0.4527], ["N", 0.5, 0.8333, 0.4527], ["N", 0.5, 0.3333, 0.4527], ["N", 0.6667, 0.6667, 0.4527], ["N", 0.8333, 1.0, 0.4527], ["N", 0.6667, 0.1667, 0.4527], ["N", 0.8333, 0.5, 0.4527], ["N", 0.0, 0.8333, 0.4527], ["N", 1.0, 0.3333, 0.4527], ["Ga", 0.1667, 0.6667, 0.4128], ["Ga", 0.3333, 1.0, 0.4128], ["Ga", 0.1667, 0.1667, 0.4128], ["Ga", 0.3333, 0.5, 0.4128], ["Ga", 0.5, 0.8333, 0.4128], ["Ga", 0.5, 0.3333, 0.4128], ["Ga", 0.6667, 0.6667, 0.4128], ["Ga", 0.8333, 1.0, 0.4128], ["Ga", 0.6667, 0.1667, 0.4128], ["Ga", 0.8333, 0.5, 0.4128], ["Ga", 0.0, 0.8333, 0.4128], ["Ga", 1.0, 0.3333, 0.4128], ["N", 0.0, 0.5, 0.3998], ["N", 0.1667, 0.8333, 0.3998], ["N", 0.0, 0.0, 0.3998], ["N", 0.1667, 0.3333, 0.3998], ["N", 0.3333, 0.6667, 0.3998], ["N", 0.3333, 0.1667, 0.3998], ["N", 0.5, 0.5, 0.3998], ["N", 0.6667, 0.8333, 0.3998], ["N", 0.5, 0.0, 0.3998], ["N", 0.6667, 0.3333, 0.3998], ["N", 0.8333, 0.6667, 0.3998], ["N", 0.8333, 0.1667, 0.3998], ["Ga", 0.0, 0.5, 0.3599], ["Ga", 0.1667, 0.8333, 0.3599], ["Ga", 0.0, 0.0, 0.3599], ["Ga", 0.1667, 0.3333, 0.3599], ["Ga", 0.3333, 0.6667, 0.3599], ["Ga", 0.3333, 0.1667, 0.3599], ["Ga", 0.5, 0.5, 0.3599], ["Ga", 0.6667, 0.8333, 0.3599], ["Ga", 0.5, 0.0, 0.3599], ["Ga", 0.6667, 0.3333, 0.3599], ["Ga", 0.8333, 0.6667, 0.3599], ["Ga", 0.8333, 0.1667, 0.3599], ["N", 0.1667, 0.6667, 0.3469], ["N", 0.3333, 1.0, 0.3469], ["N", 0.1667, 0.1667, 0.3469], ["N", 0.3333, 0.5, 0.3469], ["N", 0.5, 0.8333, 0.3469], ["N", 0.5, 0.3333, 0.3469], ["N", 0.6667, 0.6667, 0.3469], ["N", 0.8333, 1.0, 0.3469], ["N", 0.6667, 0.1667, 0.3469], ["N", 0.8333, 0.5, 0.3469], ["N", 0.0, 0.8333, 0.3469], ["N", 1.0, 0.3333, 0.3469], ["H", 0.3333, 1.0, 0.3261], ["H", 0.1667, 0.1667, 0.3261], ["H", 0.3333, 0.5, 0.3261], ["H", 0.5, 0.8333, 0.3261], ["H", 0.6667, 0.6667, 0.3261], ["H", 0.6667, 0.1667, 0.3261], ["H", 0.8333, 0.5, 0.3261], ["H", 0.0, 0.8333, 0.3261], ["H", 1.0, 0.3333, 0.3261], ["Ga", 0.9991, 0.4999, 0.9988], ["Ga", 0.1669, 0.8337, 0.9979], ["Ga", 0.9977, 0.0002, 0.0003], ["Ga", 0.166, 0.3375, 0.0002], ["Ga", 0.3344, 0.6665, 0.0001], ["Ga", 0.3313, 0.1696, 0.0001], ["Ga", 0.5007, 0.5001, 0.0007], ["Ga", 0.665, 0.8285, 0.9992], ["Ga", 0.5019, 0.9995, 0.0007], ["Ga", 0.6652, 0.3278, 0.0013], ["Ga", 0.8331, 0.6624, 0.0009], ["Ga", 0.833, 0.1643, 0.9986], ["N", 0.1663, 0.6681, 0.012], ["N", 0.3319, 0.0007, 0.0119], ["N", 0.1645, 0.1683, 0.0128], ["N", 0.3338, 0.5004, 0.0135], ["N", 0.5006, 0.8319, 0.0131], ["N", 0.4986, 0.3319, 0.0134], ["N", 0.6677, 0.6653, 0.0135], ["N", 0.8304, 0.9971, 0.0127], ["N", 0.6683, 0.1631, 0.0137], ["N", 0.8331, 0.4966, 0.0135], ["N", 0.0016, 0.8337, 0.0123], ["N", 0.9976, 0.3331, 0.0126], ["Ga", 0.1664, 0.667, 0.0523], ["Ga", 0.3328, 0.9998, 0.0524], ["Ga", 0.1665, 0.1671, 0.0528], ["Ga", 0.3334, 0.5001, 0.053], ["Ga", 0.5004, 0.8331, 0.0528], ["Ga", 0.4999, 0.3332, 0.053], ["Ga", 0.6669, 0.6669, 0.053], ["Ga", 0.8326, 0.9997, 0.0525], ["Ga", 0.6674, 0.1661, 0.053], ["Ga", 0.8338, 0.4995, 0.0529], ["Ga", 0.0008, 0.8335, 0.0525], ["Ga", 0.9993, 0.3333, 0.0524], ["N", 0.0, 0.5, 0.0659], ["N", 0.1667, 0.8333, 0.0659], ["N", 0.0, 0.0, 0.0659], ["N", 0.1667, 0.3333, 0.0659], ["N", 0.3333, 0.6667, 0.0659], ["N", 0.3333, 0.1667, 0.0659], ["N", 0.5, 0.5, 0.0659], ["N", 0.6667, 0.8333, 0.0659], ["N", 0.5, 0.0, 0.0659], ["N", 0.6667, 0.3333, 0.0659], ["N", 0.8333, 0.6667, 0.0659], ["N", 0.8333, 0.1667, 0.0659], ["Ga", 0.0, 0.5, 0.1058], ["Ga", 0.1667, 0.8333, 0.1058], ["Ga", 0.0, 0.0, 0.1058], ["Ga", 0.1667, 0.3333, 0.1058], ["Ga", 0.3333, 0.6667, 0.1058], ["Ga", 0.3333, 0.1667, 0.1058], ["Ga", 0.5, 0.5, 0.1058], ["Ga", 0.6667, 0.8333, 0.1058], ["Ga", 0.5, 0.0, 0.1058], ["Ga", 0.6667, 0.3333, 0.1058], ["Ga", 0.8333, 0.6667, 0.1058], ["Ga", 0.8333, 0.1667, 0.1058], ["N", 0.1667, 0.6667, 0.1189], ["N", 0.3333, 1.0, 0.1189], ["N", 0.1667, 0.1667, 0.1189], ["N", 0.3333, 0.5, 0.1189], ["N", 0.5, 0.8333, 0.1189], ["N", 0.5, 0.3333, 0.1189], ["N", 0.6667, 0.6667, 0.1189], ["N", 0.8333, 1.0, 0.1189], ["N", 0.6667, 0.1667, 0.1189], ["N", 0.8333, 0.5, 0.1189], ["N", 0.0, 0.8333, 0.1189], ["N", 1.0, 0.3333, 0.1189], ["Ga", 0.1667, 0.6667, 0.1587], ["Ga", 0.3333, 1.0, 0.1587], ["Ga", 0.1667, 0.1667, 0.1587], ["Ga", 0.3333, 0.5, 0.1587], ["Ga", 0.5, 0.8333, 0.1587], ["Ga", 0.5, 0.3333, 0.1587], ["Ga", 0.6667, 0.6667, 0.1587], ["Ga", 0.8333, 1.0, 0.1587], ["Ga", 0.6667, 0.1667, 0.1587], ["Ga", 0.8333, 0.5, 0.1587], ["Ga", 0.0, 0.8333, 0.1587], ["Ga", 1.0, 0.3333, 0.1587], ["N", 0.0, 0.5, 0.1718], ["N", 0.1667, 0.8333, 0.1718], ["N", 0.0, 0.0, 0.1718], ["N", 0.1667, 0.3333, 0.1718], ["N", 0.3333, 0.6667, 0.1718], ["N", 0.3333, 0.1667, 0.1718], ["N", 0.5, 0.5, 0.1718], ["N", 0.6667, 0.8333, 0.1718], ["N", 0.5, 0.0, 0.1718], ["N", 0.6667, 0.3333, 0.1718], ["N", 0.8333, 0.6667, 0.1718], ["N", 0.8333, 0.1667, 0.1718], ["Ga", 0.0, 0.5, 0.2116], ["Ga", 0.1667, 0.8333, 0.2116], ["Ga", 0.0, 0.0, 0.2116], ["Ga", 0.1667, 0.3333, 0.2116], ["Ga", 0.3333, 0.6667, 0.2116], ["Ga", 0.3333, 0.1667, 0.2116], ["Ga", 0.5, 0.5, 0.2116], ["Ga", 0.6667, 0.8333, 0.2116], ["Ga", 0.5, 0.0, 0.2116], ["Ga", 0.6667, 0.3333, 0.2116], ["Ga", 0.8333, 0.6667, 0.2116], ["Ga", 0.8333, 0.1667, 0.2116], ["N", 0.1667, 0.6667, 0.2247], ["N", 0.3333, 1.0, 0.2247], ["N", 0.1667, 0.1667, 0.2247], ["N", 0.3333, 0.5, 0.2247], ["N", 0.5, 0.8333, 0.2247], ["N", 0.5, 0.3333, 0.2247], ["N", 0.6667, 0.6667, 0.2247], ["N", 0.8333, 1.0, 0.2247], ["N", 0.6667, 0.1667, 0.2247], ["N", 0.8333, 0.5, 0.2247], ["N", 0.0, 0.8333, 0.2247], ["N", 1.0, 0.3333, 0.2247], ["H", 0.3333, 1.0, 0.2454], ["H", 0.1667, 0.1667, 0.2454], ["H", 0.3333, 0.5, 0.2454], ["H", 0.5, 0.8333, 0.2454], ["H", 0.6667, 0.6667, 0.2454], ["H", 0.6667, 0.1667, 0.2454], ["H", 0.8333, 0.5, 0.2454], ["H", 0.0, 0.8333, 0.2454], ["H", 1.0, 0.3333, 0.2454], ["Zn", 0.791, 0.5346, 0.8496], ["O", 0.0776, 0.8209, 0.7801], ["O", 0.7054, 0.5306, 0.6552], ["Zn", 0.1701, 0.737, 0.6759], ["Zn", 0.5934, 0.1027, 0.6815], ["Mg", 0.2006, 0.5368, 0.726], ["O", 0.8837, 0.7113, 0.7141], ["O", 0.6597, 0.4815, 0.9217], ["O", 0.0336, 0.2352, 0.657], ["O", 0.5318, 0.0211, 0.8606], ["O", 0.0069, 0.9274, 0.8688], ["O", 0.5235, 0.5086, 0.6084], ["Zn", 0.4826, 0.1731, 0.7309], ["Zn", 0.0798, 0.9905, 0.785], ["O", 0.9445, 0.6116, 0.8791], ["Zn", 0.505, 0.8401, 0.9436], ["Zn", 0.1873, 0.3562, 0.6768], ["O", 0.0707, 0.2098, 0.9144], ["Zn", 0.6698, 0.9708, 0.7353], ["O", 0.7283, 0.6162, 0.7704], ["O", 0.8353, 0.6847, 0.6084], ["Zn", 0.2172, 0.3325, 0.7789], ["Zn", 0.9156, 0.4157, 0.888], ["O", 0.4044, 0.0205, 0.7549], ["Zn", 0.4762, 0.5505, 0.6803], ["Zn", 0.1522, 0.1776, 0.9471], ["O", 0.1764, 0.0526, 0.6579], ["O", 0.3372, 0.665, 0.9625], ["O", 0.3448, 0.1956, 0.7111], ["Zn", 0.8098, 0.9769, 0.9411], ["O", 0.657, 0.9957, 0.7737], ["O", 0.5318, 0.7011, 0.6563], ["O", 0.0039, 0.7052, 0.6525], ["O", 0.1673, 0.35, 0.9622], ["O", 0.1152, 0.3609, 0.7481], ["Zn", 0.0528, 0.5524, 0.8334], ["Mg", 0.4211, 0.9758, 0.8944], ["O", 0.1696, 0.8403, 0.9579], ["O", 0.4993, 0.9962, 0.9631], ["Zn", 0.9722, 0.2259, 0.8401], ["O", 0.8502, 0.8234, 0.9199], ["O", 0.896, 0.5396, 0.8149], ["Zn", 0.0236, 0.6572, 0.7226], ["Zn", 0.0102, 0.8454, 0.626], ["Zn", 0.5455, 0.0785, 0.7831], ["O", 0.1073, 0.5093, 0.9081], ["Zn", 0.271, 0.4934, 0.8344], ["Mg", 0.3763, 0.8356, 0.8453], ["Mg", 0.4915, 0.8341, 0.6318], ["Zn", 0.4102, 0.6837, 0.8928], ["Zn", 0.9872, 0.8316, 0.9475], ["Zn", 0.9852, 0.0647, 0.8895], ["O", 0.352, 0.7924, 0.9146], ["Zn", 0.6642, 0.1575, 0.6254], ["O", 0.6887, 0.34, 0.6106], ["O", 0.8293, 0.8686, 0.6599], ["Zn", 0.3561, 0.665, 0.7814], ["O", 0.9182, 0.9664, 0.762], ["O", 0.3975, 0.3853, 0.765], ["Mg", 0.6813, 0.6519, 0.9422], ["Zn", 0.3558, 0.2059, 0.6712], ["O", 0.4341, 0.4656, 0.8272], ["O", 0.6656, 0.0191, 0.6538], ["Zn", 0.2618, 0.8502, 0.7778], ["O", 0.8405, 0.1713, 0.609], ["Zn", 0.7524, 0.796, 0.7798], ["O", 0.3739, 0.5108, 0.907], ["O", 0.656, 0.3097, 0.9644], ["O", 0.1319, 0.1639, 0.8008], ["Zn", 0.185, 0.3865, 0.8932], ["Mg", 0.9082, 0.6261, 0.7797], ["O", 0.0028, 0.5071, 0.9607], ["Zn", 0.6658, 0.1486, 0.9394], ["O", 0.854, 0.0562, 0.8621], ["O", 0.525, 0.7709, 0.8605], ["Zn", 0.0208, 0.4146, 0.7773], ["O", 0.168, 0.8446, 0.6062], ["O", 0.3295, 0.1246, 0.8399], ["O", 0.4989, 0.9989, 0.6084], ["O", 0.9153, 0.2567, 0.8016], ["O", 0.838, 0.1582, 0.9606], ["O", 0.8388, 0.6554, 0.9635], ["O", 0.6598, 0.979, 0.9166], ["O", 0.3641, 0.3765, 0.6547], ["Zn", 0.3512, 0.0239, 0.9475], ["O", 0.3968, 0.8524, 0.8049], ["Zn", 0.3576, 0.5027, 0.6241], ["Mg", 0.6517, 0.8649, 0.681], ["Mg", 0.1817, 0.6603, 0.9415], ["Zn", 0.1818, 0.1728, 0.6251], ["Zn", 0.7942, 0.3211, 0.8195], ["Mg", 0.53, 0.3523, 0.6288], ["O", 0.7507, 0.688, 0.8549], ["O", 0.6574, 0.8107, 0.9613], ["O", 0.3036, 0.4691, 0.704], ["O", 0.8319, 0.1631, 0.7318], ["O", 0.0371, 0.0615, 0.7077], ["Zn", 0.1809, 0.0105, 0.705], ["Zn", 0.8257, 0.3303, 0.7329], ["O", 0.0008, 0.0084, 0.6102], ["O", 0.6098, 0.226, 0.8069], ["O", 0.0953, 0.5702, 0.6984], ["O", 0.3185, 0.8328, 0.6497], ["Zn", 0.8575, 0.7065, 0.6747], ["O", 0.6577, 0.2736, 0.7116], ["Zn", 0.1476, 0.6758, 0.8844], ["O", 0.6965, 0.8189, 0.7187], ["O", 0.8057, 0.3219, 0.9186], ["Mg", 0.6653, 0.9749, 0.8762], ["O", 0.2797, 0.7082, 0.7498], ["Zn", 0.1863, 0.9785, 0.8579], ["Zn", 0.8815, 0.7404, 0.8888], ["O", 0.3365, 0.659, 0.6095], ["O", 0.2015, 0.4973, 0.7975], ["Zn", 0.8132, 0.4733, 0.945], ["O", 0.9379, 0.5017, 0.7531], ["O", 0.5397, 0.6957, 0.7877], ["Zn", 0.8127, 0.9949, 0.6274], ["Zn", 0.6904, 0.6343, 0.7316], ["Mg", 0.5325, 0.5152, 0.7898], ["O", 0.785, 0.9185, 0.8109], ["O", 0.5033, 0.5019, 0.963], ["Zn", 0.0094, 0.3287, 0.625], ["Mg", 0.8574, 0.0806, 0.784], ["Zn", 0.5113, 0.3387, 0.9464], ["Zn", 0.3324, 0.9937, 0.6275], ["O", 0.6514, 0.353, 0.8609], ["Mg", 0.6711, 0.6815, 0.6298], ["O", 0.5376, 0.9439, 0.7053], ["Zn", 0.3431, 0.5037, 0.946], ["Zn", 0.1797, 0.6879, 0.6236], ["O", 0.0106, 0.503, 0.6119], ["O", 0.181, 0.3391, 0.6084], ["Zn", 0.3833, 0.3777, 0.7273], ["O", 0.3243, 0.1788, 0.9612], ["O", 0.1658, 0.3144, 0.8551], ["Zn", 0.9859, 0.3336, 0.9413], ["O", 0.5325, 0.2185, 0.66], ["O", 0.9972, 0.0035, 0.9621], ["O", 0.3532, 0.174, 0.6103], ["Zn", 0.2755, 0.2543, 0.8317], ["O", 0.1929, 0.8509, 0.7098], ["Mg", 0.5875, 0.8707, 0.8057], ["Zn", 0.0133, 0.1911, 0.7291], ["Zn", 0.6275, 0.3254, 0.8987], ["Zn", 0.8516, 0.5339, 0.6282], ["Zn", 0.6438, 0.3984, 0.6853], ["Zn", 0.851, 0.8894, 0.8439], ["Zn", 0.8953, 0.8903, 0.7255], ["Mg", 0.5239, 0.1788, 0.8429], ["O", 0.4794, 0.1413, 0.9171], ["Zn", 0.3658, 0.8694, 0.7251], ["O", 0.2517, 0.8648, 0.8718], ["O", 0.5651, 0.4919, 0.7075], ["O", 0.9272, 0.3688, 0.8512], ["O", 0.2294, 0.6301, 0.8502], ["Zn", 0.9959, 0.0471, 0.6684], ["O", 0.6597, 0.8346, 0.6088], ["Zn", 0.5571, 0.6171, 0.8505]]}, "structure_after_r2scan": {"lattice_angstrom": [[9.567, 5.524, 0.0], [-9.567, 5.524, 0.0], [0.0, 0.0, 49.091]], "sites_fractional": [["Ga", 0.0013, 0.5009, 0.5729], ["Ga", 0.1668, 0.8366, 0.5693], ["Ga", 0.9989, 0.0006, 0.5717], ["Ga", 0.17, 0.3344, 0.5706], ["Ga", 0.3352, 0.666, 0.5717], ["Ga", 0.3384, 0.1679, 0.572], ["Ga", 0.5057, 0.5022, 0.5711], ["Ga", 0.665, 0.8336, 0.5716], ["Ga", 0.4986, 0.9989, 0.5712], ["Ga", 0.6711, 0.3348, 0.5728], ["Ga", 0.8334, 0.6708, 0.5713], ["Ga", 0.8338, 0.1665, 0.5711], ["N", 0.1671, 0.6661, 0.559], ["N", 0.3352, 0.0024, 0.5577], ["N", 0.1691, 0.1664, 0.5589], ["N", 0.3368, 0.5007, 0.5584], ["N", 0.4987, 0.8329, 0.5582], ["N", 0.5047, 0.3344, 0.5588], ["N", 0.6678, 0.6694, 0.5578], ["N", 0.8331, 0.0005, 0.5584], ["N", 0.6675, 0.1674, 0.5588], ["N", 0.8364, 0.5025, 0.5595], ["N", 0.9993, 0.8359, 0.5578], ["N", 0.0016, 0.3352, 0.559], ["Ga", 0.1666, 0.666, 0.5189], ["Ga", 0.3341, 0.0009, 0.5184], ["Ga", 0.1671, 0.1662, 0.5189], ["Ga", 0.3342, 0.5004, 0.5187], ["Ga", 0.4999, 0.8333, 0.5187], ["Ga", 0.5008, 0.3334, 0.519], ["Ga", 0.6669, 0.6672, 0.5185], ["Ga", 0.8332, 0.9998, 0.5187], ["Ga", 0.6666, 0.167, 0.5189], ["Ga", 0.8338, 0.5003, 0.5192], ["Ga", 0.9994, 0.8337, 0.5184], ["Ga", 0.0001, 0.3339, 0.5189], ["N", 0.0, 0.5, 0.5056], ["N", 0.1667, 0.8333, 0.5056], ["N", 0.0, 0.0, 0.5056], ["N", 0.1667, 0.3333, 0.5056], ["N", 0.3333, 0.6667, 0.5056], ["N", 0.3333, 0.1667, 0.5056], ["N", 0.5, 0.5, 0.5056], ["N", 0.6667, 0.8333, 0.5056], ["N", 0.5, 0.0, 0.5056], ["N", 0.6667, 0.3333, 0.5056], ["N", 0.8333, 0.6667, 0.5056], ["N", 0.8333, 0.1667, 0.5056], ["Ga", 0.0, 0.5, 0.4657], ["Ga", 0.1667, 0.8333, 0.4657], ["Ga", 0.0, 0.0, 0.4657], ["Ga", 0.1667, 0.3333, 0.4657], ["Ga", 0.3333, 0.6667, 0.4657], ["Ga", 0.3333, 0.1667, 0.4657], ["Ga", 0.5, 0.5, 0.4657], ["Ga", 0.6667, 0.8333, 0.4657], ["Ga", 0.5, 0.0, 0.4657], ["Ga", 0.6667, 0.3333, 0.4657], ["Ga", 0.8333, 0.6667, 0.4657], ["Ga", 0.8333, 0.1667, 0.4657], ["N", 0.1667, 0.6667, 0.4527], ["N", 0.3333, 1.0, 0.4527], ["N", 0.1667, 0.1667, 0.4527], ["N", 0.3333, 0.5, 0.4527], ["N", 0.5, 0.8333, 0.4527], ["N", 0.5, 0.3333, 0.4527], ["N", 0.6667, 0.6667, 0.4527], ["N", 0.8333, 1.0, 0.4527], ["N", 0.6667, 0.1667, 0.4527], ["N", 0.8333, 0.5, 0.4527], ["N", 0.0, 0.8333, 0.4527], ["N", 1.0, 0.3333, 0.4527], ["Ga", 0.1667, 0.6667, 0.4128], ["Ga", 0.3333, 1.0, 0.4128], ["Ga", 0.1667, 0.1667, 0.4128], ["Ga", 0.3333, 0.5, 0.4128], ["Ga", 0.5, 0.8333, 0.4128], ["Ga", 0.5, 0.3333, 0.4128], ["Ga", 0.6667, 0.6667, 0.4128], ["Ga", 0.8333, 1.0, 0.4128], ["Ga", 0.6667, 0.1667, 0.4128], ["Ga", 0.8333, 0.5, 0.4128], ["Ga", 0.0, 0.8333, 0.4128], ["Ga", 1.0, 0.3333, 0.4128], ["N", 0.0, 0.5, 0.3998], ["N", 0.1667, 0.8333, 0.3998], ["N", 0.0, 0.0, 0.3998], ["N", 0.1667, 0.3333, 0.3998], ["N", 0.3333, 0.6667, 0.3998], ["N", 0.3333, 0.1667, 0.3998], ["N", 0.5, 0.5, 0.3998], ["N", 0.6667, 0.8333, 0.3998], ["N", 0.5, 0.0, 0.3998], ["N", 0.6667, 0.3333, 0.3998], ["N", 0.8333, 0.6667, 0.3998], ["N", 0.8333, 0.1667, 0.3998], ["Ga", 0.0, 0.5, 0.3599], ["Ga", 0.1667, 0.8333, 0.3599], ["Ga", 0.0, 0.0, 0.3599], ["Ga", 0.1667, 0.3333, 0.3599], ["Ga", 0.3333, 0.6667, 0.3599], ["Ga", 0.3333, 0.1667, 0.3599], ["Ga", 0.5, 0.5, 0.3599], ["Ga", 0.6667, 0.8333, 0.3599], ["Ga", 0.5, 0.0, 0.3599], ["Ga", 0.6667, 0.3333, 0.3599], ["Ga", 0.8333, 0.6667, 0.3599], ["Ga", 0.8333, 0.1667, 0.3599], ["N", 0.1667, 0.6667, 0.3469], ["N", 0.3333, 1.0, 0.3469], ["N", 0.1667, 0.1667, 0.3469], ["N", 0.3333, 0.5, 0.3469], ["N", 0.5, 0.8333, 0.3469], ["N", 0.5, 0.3333, 0.3469], ["N", 0.6667, 0.6667, 0.3469], ["N", 0.8333, 1.0, 0.3469], ["N", 0.6667, 0.1667, 0.3469], ["N", 0.8333, 0.5, 0.3469], ["N", 0.0, 0.8333, 0.3469], ["N", 1.0, 0.3333, 0.3469], ["H", 0.3333, 1.0, 0.3261], ["H", 0.1667, 0.1667, 0.3261], ["H", 0.3333, 0.5, 0.3261], ["H", 0.5, 0.8333, 0.3261], ["H", 0.6667, 0.6667, 0.3261], ["H", 0.6667, 0.1667, 0.3261], ["H", 0.8333, 0.5, 0.3261], ["H", 0.0, 0.8333, 0.3261], ["H", 1.0, 0.3333, 0.3261], ["Ga", 0.9979, 0.4993, 0.9988], ["Ga", 0.1656, 0.8333, 0.9981], ["Ga", 0.9966, 1.0, 0.0002], ["Ga", 0.165, 0.3376, 0.0004], ["Ga", 0.3336, 0.6666, 0.0002], ["Ga", 0.3299, 0.1696, 0.0003], ["Ga", 0.4998, 0.5001, 0.0008], ["Ga", 0.6638, 0.8283, 0.9992], ["Ga", 0.5014, 0.9997, 0.0008], ["Ga", 0.6646, 0.3277, 0.0016], ["Ga", 0.8321, 0.662, 0.0012], ["Ga", 0.8321, 0.1639, 0.9987], ["N", 0.1654, 0.6679, 0.0121], ["N", 0.3311, 0.0007, 0.012], ["N", 0.1632, 0.1681, 0.0129], ["N", 0.3331, 0.5006, 0.0135], ["N", 0.4998, 0.832, 0.0132], ["N", 0.4978, 0.332, 0.0135], ["N", 0.6668, 0.6653, 0.0135], ["N", 0.8295, 0.9967, 0.0127], ["N", 0.6677, 0.163, 0.0138], ["N", 0.8325, 0.4964, 0.0136], ["N", 0.0007, 0.8337, 0.0124], ["N", 0.9967, 0.3328, 0.0127], ["Ga", 0.1663, 0.6669, 0.0522], ["Ga", 0.3327, 0.9998, 0.0523], ["Ga", 0.1662, 0.1671, 0.0528], ["Ga", 0.3333, 0.5001, 0.053], ["Ga", 0.5004, 0.8331, 0.0527], ["Ga", 0.4997, 0.3333, 0.053], ["Ga", 0.6668, 0.6669, 0.053], ["Ga", 0.8324, 0.9997, 0.0524], ["Ga", 0.6674, 0.166, 0.053], ["Ga", 0.8337, 0.4995, 0.053], ["Ga", 0.0007, 0.8336, 0.0525], ["Ga", 0.999, 0.3332, 0.0524], ["N", 0.0, 0.5, 0.0659], ["N", 0.1667, 0.8333, 0.0659], ["N", 0.0, 0.0, 0.0659], ["N", 0.1667, 0.3333, 0.0659], ["N", 0.3333, 0.6667, 0.0659], ["N", 0.3333, 0.1667, 0.0659], ["N", 0.5, 0.5, 0.0659], ["N", 0.6667, 0.8333, 0.0659], ["N", 0.5, 0.0, 0.0659], ["N", 0.6667, 0.3333, 0.0659], ["N", 0.8333, 0.6667, 0.0659], ["N", 0.8333, 0.1667, 0.0659], ["Ga", 0.0, 0.5, 0.1058], ["Ga", 0.1667, 0.8333, 0.1058], ["Ga", 0.0, 0.0, 0.1058], ["Ga", 0.1667, 0.3333, 0.1058], ["Ga", 0.3333, 0.6667, 0.1058], ["Ga", 0.3333, 0.1667, 0.1058], ["Ga", 0.5, 0.5, 0.1058], ["Ga", 0.6667, 0.8333, 0.1058], ["Ga", 0.5, 0.0, 0.1058], ["Ga", 0.6667, 0.3333, 0.1058], ["Ga", 0.8333, 0.6667, 0.1058], ["Ga", 0.8333, 0.1667, 0.1058], ["N", 0.1667, 0.6667, 0.1189], ["N", 0.3333, 1.0, 0.1189], ["N", 0.1667, 0.1667, 0.1189], ["N", 0.3333, 0.5, 0.1189], ["N", 0.5, 0.8333, 0.1189], ["N", 0.5, 0.3333, 0.1189], ["N", 0.6667, 0.6667, 0.1189], ["N", 0.8333, 1.0, 0.1189], ["N", 0.6667, 0.1667, 0.1189], ["N", 0.8333, 0.5, 0.1189], ["N", 0.0, 0.8333, 0.1189], ["N", 1.0, 0.3333, 0.1189], ["Ga", 0.1667, 0.6667, 0.1587], ["Ga", 0.3333, 1.0, 0.1587], ["Ga", 0.1667, 0.1667, 0.1587], ["Ga", 0.3333, 0.5, 0.1587], ["Ga", 0.5, 0.8333, 0.1587], ["Ga", 0.5, 0.3333, 0.1587], ["Ga", 0.6667, 0.6667, 0.1587], ["Ga", 0.8333, 1.0, 0.1587], ["Ga", 0.6667, 0.1667, 0.1587], ["Ga", 0.8333, 0.5, 0.1587], ["Ga", 0.0, 0.8333, 0.1587], ["Ga", 1.0, 0.3333, 0.1587], ["N", 0.0, 0.5, 0.1718], ["N", 0.1667, 0.8333, 0.1718], ["N", 0.0, 0.0, 0.1718], ["N", 0.1667, 0.3333, 0.1718], ["N", 0.3333, 0.6667, 0.1718], ["N", 0.3333, 0.1667, 0.1718], ["N", 0.5, 0.5, 0.1718], ["N", 0.6667, 0.8333, 0.1718], ["N", 0.5, 0.0, 0.1718], ["N", 0.6667, 0.3333, 0.1718], ["N", 0.8333, 0.6667, 0.1718], ["N", 0.8333, 0.1667, 0.1718], ["Ga", 0.0, 0.5, 0.2116], ["Ga", 0.1667, 0.8333, 0.2116], ["Ga", 0.0, 0.0, 0.2116], ["Ga", 0.1667, 0.3333, 0.2116], ["Ga", 0.3333, 0.6667, 0.2116], ["Ga", 0.3333, 0.1667, 0.2116], ["Ga", 0.5, 0.5, 0.2116], ["Ga", 0.6667, 0.8333, 0.2116], ["Ga", 0.5, 0.0, 0.2116], ["Ga", 0.6667, 0.3333, 0.2116], ["Ga", 0.8333, 0.6667, 0.2116], ["Ga", 0.8333, 0.1667, 0.2116], ["N", 0.1667, 0.6667, 0.2247], ["N", 0.3333, 1.0, 0.2247], ["N", 0.1667, 0.1667, 0.2247], ["N", 0.3333, 0.5, 0.2247], ["N", 0.5, 0.8333, 0.2247], ["N", 0.5, 0.3333, 0.2247], ["N", 0.6667, 0.6667, 0.2247], ["N", 0.8333, 1.0, 0.2247], ["N", 0.6667, 0.1667, 0.2247], ["N", 0.8333, 0.5, 0.2247], ["N", 0.0, 0.8333, 0.2247], ["N", 1.0, 0.3333, 0.2247], ["H", 0.3333, 1.0, 0.2454], ["H", 0.1667, 0.1667, 0.2454], ["H", 0.3333, 0.5, 0.2454], ["H", 0.5, 0.8333, 0.2454], ["H", 0.6667, 0.6667, 0.2454], ["H", 0.6667, 0.1667, 0.2454], ["H", 0.8333, 0.5, 0.2454], ["H", 0.0, 0.8333, 0.2454], ["H", 1.0, 0.3333, 0.2454], ["Zn", 0.7739, 0.5364, 0.8496], ["O", 0.0661, 0.8209, 0.7806], ["O", 0.6985, 0.5261, 0.6555], ["Zn", 0.1618, 0.735, 0.6766], ["Zn", 0.5794, 0.096, 0.6812], ["Mg", 0.1941, 0.5348, 0.7259], ["O", 0.8732, 0.7084, 0.7145], ["O", 0.6569, 0.4788, 0.9223], ["O", 0.0238, 0.2313, 0.6581], ["O", 0.5217, 0.0234, 0.8613], ["O", 0.9986, 0.9366, 0.8691], ["O", 0.5179, 0.5056, 0.6087], ["Zn", 0.4794, 0.1749, 0.7318], ["Zn", 0.0702, 0.9926, 0.7859], ["O", 0.939, 0.615, 0.8773], ["Zn", 0.503, 0.8404, 0.9436], ["Zn", 0.1815, 0.3521, 0.6769], ["O", 0.0693, 0.2184, 0.9149], ["Zn", 0.6547, 0.9649, 0.7359], ["O", 0.7202, 0.6212, 0.7707], ["O", 0.8305, 0.6823, 0.6086], ["Zn", 0.2152, 0.3319, 0.779], ["Zn", 0.9075, 0.4178, 0.8878], ["O", 0.3886, 0.0191, 0.7549], ["Zn", 0.4708, 0.547, 0.6802], ["Zn", 0.1483, 0.1779, 0.9472], ["O", 0.169, 0.0482, 0.656], ["O", 0.3354, 0.6658, 0.9626], ["O", 0.3379, 0.1935, 0.7116], ["Zn", 0.8078, 0.9726, 0.9408], ["O", 0.6342, 0.9843, 0.7741], ["O", 0.5267, 0.6982, 0.6563], ["O", 0.9961, 0.7025, 0.653], ["O", 0.1661, 0.3508, 0.9625], ["O", 0.1119, 0.3587, 0.7477], ["Zn", 0.0333, 0.562, 0.8363], ["Mg", 0.4095, 0.9797, 0.8947], ["O", 0.1665, 0.8392, 0.9583], ["O", 0.4977, 0.9962, 0.9633], ["Zn", 0.9649, 0.2302, 0.8386], ["O", 0.844, 0.8166, 0.9206], ["O", 0.8792, 0.5406, 0.8154], ["Zn", 0.011, 0.6518, 0.7232], ["Zn", 0.0058, 0.8444, 0.6265], ["Zn", 0.5243, 0.0686, 0.7845], ["O", 0.102, 0.5158, 0.9078], ["Zn", 0.2569, 0.496, 0.8342], ["Mg", 0.3637, 0.8393, 0.8456], ["Mg", 0.485, 0.8304, 0.632], ["Zn", 0.4098, 0.6916, 0.8928], ["Zn", 0.9841, 0.8294, 0.9475], ["Zn", 0.9854, 0.0855, 0.8876], ["O", 0.3487, 0.7975, 0.9148], ["Zn", 0.6584, 0.1538, 0.6255], ["O", 0.6826, 0.3364, 0.611], ["O", 0.8231, 0.8671, 0.6601], ["Zn", 0.3555, 0.6698, 0.7817], ["O", 0.913, 0.9712, 0.7619], ["O", 0.3969, 0.3857, 0.7649], ["Mg", 0.6794, 0.6496, 0.9422], ["Zn", 0.3416, 0.1956, 0.6718], ["O", 0.423, 0.4669, 0.8276], ["O", 0.6572, 0.0153, 0.654], ["Zn", 0.2477, 0.8455, 0.7782], ["O", 0.8349, 0.1677, 0.6093], ["Zn", 0.7447, 0.8006, 0.7811], ["O", 0.3709, 0.5183, 0.9071], ["O", 0.6545, 0.3083, 0.9648], ["O", 0.1352, 0.1681, 0.8016], ["Zn", 0.1826, 0.3959, 0.893], ["Mg", 0.898, 0.6267, 0.7801], ["O", 0.0006, 0.5053, 0.9609], ["Zn", 0.6646, 0.1478, 0.9396], ["O", 0.8455, 0.0649, 0.8618], ["O", 0.5171, 0.7775, 0.8595], ["Zn", 0.0224, 0.4187, 0.7773], ["O", 0.1626, 0.8417, 0.6065], ["O", 0.326, 0.1311, 0.842], ["O", 0.4923, 0.9953, 0.6087], ["O", 0.9084, 0.2596, 0.8008], ["O", 0.8355, 0.156, 0.9609], ["O", 0.8365, 0.6532, 0.9639], ["O", 0.6587, 0.9783, 0.917], ["O", 0.3567, 0.3713, 0.655], ["Zn", 0.3472, 0.0219, 0.9482], ["O", 0.3872, 0.8575, 0.8052], ["Zn", 0.3519, 0.4992, 0.6245], ["Mg", 0.6451, 0.862, 0.6811], ["Mg", 0.1792, 0.6604, 0.9416], ["Zn", 0.1765, 0.1692, 0.6244], ["Zn", 0.7876, 0.3248, 0.8185], ["Mg", 0.5227, 0.3479, 0.6294], ["O", 0.7427, 0.6951, 0.8544], ["O", 0.6546, 0.8091, 0.9615], ["O", 0.2982, 0.4695, 0.7036], ["O", 0.8247, 0.1588, 0.738], ["O", 0.0297, 0.058, 0.7082], ["Zn", 0.1742, 0.0089, 0.7107], ["Zn", 0.817, 0.3264, 0.735], ["O", 0.9941, 0.0051, 0.6099], ["O", 0.601, 0.223, 0.807], ["O", 0.0852, 0.5671, 0.699], ["O", 0.311, 0.8286, 0.6503], ["Zn", 0.849, 0.7028, 0.6752], ["O", 0.6538, 0.2703, 0.7122], ["Zn", 0.1428, 0.6801, 0.8851], ["O", 0.6861, 0.8162, 0.7189], ["O", 0.8042, 0.3205, 0.9188], ["Mg", 0.6585, 0.9812, 0.8766], ["O", 0.2733, 0.7055, 0.7502], ["Zn", 0.1774, 0.984, 0.8583], ["Zn", 0.8787, 0.7472, 0.8878], ["O", 0.3312, 0.6558, 0.6098], ["O", 0.2021, 0.4967, 0.7963], ["Zn", 0.8117, 0.4722, 0.9452], ["O", 0.9306, 0.5017, 0.754], ["O", 0.5347, 0.6973, 0.7913], ["Zn", 0.8076, 0.9915, 0.6277], ["Zn", 0.6801, 0.6308, 0.7322], ["Mg", 0.5252, 0.5157, 0.7905], ["O", 0.7823, 0.931, 0.8106], ["O", 0.5008, 0.5, 0.9632], ["Zn", 0.0039, 0.3241, 0.6255], ["Mg", 0.838, 0.0861, 0.7809], ["Zn", 0.5078, 0.3348, 0.9469], ["Zn", 0.3257, 0.9909, 0.628], ["O", 0.6421, 0.3548, 0.8614], ["Mg", 0.6657, 0.6785, 0.6299], ["O", 0.5277, 0.9421, 0.7056], ["Zn", 0.3423, 0.5044, 0.9462], ["Zn", 0.174, 0.6846, 0.624], ["O", 0.0054, 0.4998, 0.6124], ["O", 0.1754, 0.3355, 0.6087], ["Zn", 0.3758, 0.3779, 0.7273], ["O", 0.32, 0.1772, 0.9615], ["O", 0.1561, 0.3169, 0.8555], ["Zn", 0.9819, 0.3303, 0.9411], ["O", 0.5212, 0.2127, 0.6606], ["O", 0.9952, 0.0025, 0.9621], ["O", 0.3495, 0.1724, 0.6101], ["Zn", 0.2731, 0.2607, 0.8328], ["O", 0.1809, 0.8462, 0.7108], ["Mg", 0.5807, 0.8742, 0.8082], ["Zn", 0.0044, 0.183, 0.731], ["Zn", 0.6195, 0.3242, 0.8989], ["Zn", 0.846, 0.5315, 0.6287], ["Zn", 0.6349, 0.3926, 0.6858], ["Zn", 0.8446, 0.8985, 0.8438], ["Zn", 0.8847, 0.8863, 0.7263], ["Mg", 0.5184, 0.1814, 0.8432], ["O", 0.474, 0.1434, 0.9179], ["Zn", 0.3564, 0.8681, 0.7261], ["O", 0.2405, 0.8683, 0.8726], ["O", 0.5588, 0.4889, 0.7075], ["O", 0.9173, 0.3701, 0.8509], ["O", 0.2172, 0.6346, 0.8494], ["Zn", 0.9935, 0.0425, 0.6688], ["O", 0.6544, 0.832, 0.6089], ["Zn", 0.5491, 0.6252, 0.8487]]}, "definitions": "The barrier for holes is the channel's valence edge less the insulator's, and that for electrons is the insulator's conduction edge less the channel's. By our own rule, the glass's valence edge passes over one filled level for every 20 anions, which in oxides usually puts it 0.2 to 0.7 eV under the highest, and with nitrogen can put it further. Its conduction edge passes over up to as many empty levels that are spread over fewer than ten atoms.", "run_times": ["r²SCAN and HSE06 on the channel's crystal (4 atoms): 11 s on 16 vCPUs (Intel Xeon).", "melt, quench and vibrations of the glass with PET-MAD, 6 runs (140 atoms): 1,102 to 3,442 s each on 4 vCPUs (AMD EPYC, Intel Xeon).", "r²SCAN relaxation of the glass in the DFT code, 6 runs (140 atoms): 348 to 850 s each on 16 vCPUs (Intel Xeon).", "levels of the glass in the DFT code, once with HSE06 and twice with dielectric-dependent PBE0, 6 runs (140 atoms): 818 to 3,682 s each on 16 vCPUs (Intel Xeon).", "melt and quench of the insulator on the channel with PET-MAD, 10 runs (327 atoms): 1,669 to 2,288 s each on 16 vCPUs (AMD EPYC).", "r²SCAN relaxation of the stack in the DFT code, 10 runs (417 atoms): 431 to 1,272 s each on 16 vCPUs (Intel Xeon)."]}